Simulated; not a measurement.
{"formula": "KCuTe", "space_group": "P-6m2", "property": "relaxed structure and formation energy", "method": {"name": "r²SCAN+rVV10", "program": "dft"}, "notes": ["A learned potential took the relaxation's first steps, and DFT finished it. No distortion of lower symmetry was looked for, except any that an order of spins or orbitals brings, so the crystal may be unstable against one.", "The values with spin–orbit coupling rest on a further run, with no atom moved. All the others leave it out.", "The hull is built from a list of measured and predicted phases of these elements, in the same method. Most of those were relaxed by a learned potential and then loosely by DFT, which in a few left the potential's cell as it was.", "In our tests the cohesive energies of 22 transition metals missed by 0.4 eV per atom on average, and a compound carries its elements' errors in proportion.", "The formation energy is relative to bcc K, fcc Cu and trigonal Te.", "r²SCAN+rVV10 puts Cu's and Ag's filled d levels too high, so such a compound's gap is typically 0.6 to 1.1 eV too narrow, and can close.", "With spin–orbit coupling a gap in r²SCAN+rVV10 is usually too narrow, so it needn't be nearer the real one than the gap without."], "values": {"formation_energy_eV_per_atom": -0.679, "energy_above_hull_meV_per_atom": 10, "cohesive_energy_eV_per_atom": 3.2, "band_gap_eV": 0.97, "gap_is_direct": false, "least_direct_gap_eV": 1.1, "density_g_per_cm3": 4.53, "volume_Å3_per_atom": 28.13, "magnetic_order": "none", "formation_energy_with_spin_orbit_eV_per_atom": -0.672, "band_gap_with_spin_orbit_eV": 0.85, "least_direct_gap_with_spin_orbit_eV": 1.0, "dimensions_of_bonding": 3, "is_polar": false, "nearest_neighbours_Å": {"Cu–Te": 2.55, "K–Cu": 3.57}, "neighbours": {"K": "6 Cu at 3.57 Å, 6 Te at 3.57 Å and 6 K at 4.41 Å [KTe₆ trigonal prism]", "Cu": "3 Te at 2.55 Å and 6 K at 3.57 Å [CuTe₃ trigonal plane]", "Te": "3 Cu at 2.55 Å and 6 K at 3.57 Å"}, "lowest_mixture_of_other_formulas": [{"formula": "K3Cu4Te4", "space_group": "Pbam", "share_of_atoms": 0.667, "formation_energy_eV_per_atom": -0.605, "structure_is_by_analogy": true}, {"formula": "K5Te3", "space_group": "I4/m", "share_of_atoms": 0.242, "formation_energy_eV_per_atom": -1.177, "structure_is_from": "the Materials Project"}, {"formula": "Cu", "share_of_atoms": 0.091}], "energy_above_that_mixture_meV_per_atom": 10}, "measured": ["Measured on KCuTe (P63/mmc): volume 28.57 Å³/atom (diffraction)."], "structure": {"cell": {"a": 4.411, "c": 5.008}, "sites": [["K", "1a", 0, 0, 0], ["Cu", "1d", "1/3", "2/3", 0.5], ["Te", "1f", "2/3", "1/3", 0.5]], "relaxed_in": "r²SCAN+rVV10", "before_relaxation": {"source": "a calculated one from the Alexandria database", "space_group": "P-6m2", "cell": {"a": 4.47, "c": 5.152}, "sites": [["K", "1a", 0, 0, 0], ["Cu", "1d", "1/3", "2/3", 0.5], ["Te", "1f", "2/3", "1/3", 0.5]]}}, "notes_on_the_results": {"notes": ["Through its 3 Te, Cu shares corners with 6 Cu (Cu–Te–Cu 120°). That count leaves out K.", "Another structure of this formula, a measured one (COD 7221373) in space group P6_3/mmc, lies 8 meV per atom below the crystal. That structure has a formation energy of −0.686 eV per atom and 27.9 Å³ per atom, and is listed with 6 atoms in its primitive cell. On its own mesh of k-points, that structure's gap is 1.1 eV in r²SCAN+rVV10.", "No moments survive from a start with parallel spins.", "The band gap is indirect, from A to Γ. The least direct gap lies at Γ."], "on_the_method": {"known_error": "On compounds with a large volume per atom in our tests, it missed measured formation enthalpies by 0.06 eV per atom and volumes by 1.7% on average. Its competing phases and elements may have used any of our builds. Put on one zero, their energies agreed within 0.13 meV per atom in nine of ten, but about one magnetic run in fifty ended in another state."}}, "run_times": {"relaxation_and_ground_state": ["The learned potential PET-MAD, first guess at the structure, which DFT may not use (3 atoms): 9 s on 4 vCPUs (AMD EPYC).", "r²SCAN+rVV10 single point, 4 runs (3 atoms): from 9 s (5×5×5 k-mesh, spin-polarised) to 15 s (648 k-points) on 4 vCPUs (Intel Xeon), summing to 43 s.", "r²SCAN+rVV10 relaxation (3 atoms, 294 k-points, 5 steps): 13 s on 4 vCPUs (Intel Xeon).", "r²SCAN+rVV10 single point with band energies, 2 runs (3 atoms, 294 k-points): 8 s (bands at 12 k-points) and 13 s (bands at 128 k-points) on 4 vCPUs (Intel Xeon).", "r²SCAN+rVV10+SOC single point with band energies (3 atoms, 180 k-points, bands at 9 k-points): 17 s on 4 vCPUs (Intel Xeon).", "r²SCAN+rVV10+SOC single point with band energies (3 atoms, 180 k-points, with a search for the band edges over many further k-points): 9 s on 16 vCPUs (Intel Xeon).", "Together these used 9.3 vCPU-minutes."]}}